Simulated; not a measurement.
{"formula": "NiGaF6", "space_group": "R-3", "property": "Raman spectrum", "method": {"name": "harmonic modes at Γ, from force constants by displacements in r²SCAN+U", "program": "The DFT code, with our own scripts for the modes and their symmetries", "known_error": "In our tests on 11 magnets with a gap, ten of them with a U, half of 62 measured Raman lines were met within 1.2%, and nine in ten within 3.8%."}, "notes": ["Only a few kinds of bond are examined in naming a mode's motion, so it may also stretch others.", "Scattering by magnons is left out.", "The remaining notes are on the crystal's structure and ground state.", "In our tests on five chlorides and bromides, the gap in r²SCAN with a U was up to 1.5 eV too narrow. We have tested no fluoride, whose gap may be several eV too narrow.", "r²SCAN+U can choose the wrong magnetic order, or give one to a crystal that really has none."], "values": {"lines_allowed_by_symmetry": 6, "strongest_line_cm-1": null, "strongest_line_percent_of_area": null, "strongest_line_efficiency_1e-9_per_cm_per_sr": null, "total_efficiency_1e-9_per_cm_per_sr": null, "lines": [{"frequency_cm-1": 154, "symmetry": "Eg", "kinetic_energy_and_motion": "F 100%"}, {"frequency_cm-1": 247, "symmetry": "Ag", "kinetic_energy_and_motion": "F 100%"}, {"frequency_cm-1": 299, "symmetry": "Ag", "kinetic_energy_and_motion": "F 100%"}, {"frequency_cm-1": 329, "symmetry": "Eg", "kinetic_energy_and_motion": "F 100%"}, {"frequency_cm-1": 371, "symmetry": "Eg", "kinetic_energy_and_motion": "F 100%; stretches Ni–F and Ga–F"}, {"frequency_cm-1": 637, "symmetry": "Ag", "kinetic_energy_and_motion": "F 100%; stretches Ga–F and Ni–F"}], "optical_modes_by_where_symmetry_allows_them": {"Raman": "3Ag + 3Eg", "infrared": "4Au + 4Eu"}}, "structure": {"cell": {"a": 4.913, "c": 13.057}, "sites": [["Ni", "3a", 0, 0, 0], ["Ga", "3b", 0, 0, 0.5], ["F", "18f", -0.0007, 0.3722, 0.7502]], "relaxed_in": "r²SCAN+U (U = 2.4 eV on Ni)", "starting_structure": "a calculated one, made by putting other elements into a structure from the Materials Project or the Crystallography Open Database and relaxing it with the learned potential PET-OMat"}, "ground_state": {"method": "r²SCAN+U", "program": "dft", "energy_above_hull_meV_per_atom": 31, "magnetic_order": "antiferromagnetic"}, "notes_on_the_results": {"notes": ["The lines' areas aren't calculated. The DFT code gives a magnet's only in a GGA, and in PBEsol without a U this one has no gap, or almost none.", "A separate calculation of its harmonic spectrum, by frozen waves, found no imaginary mode at its own wavevectors."]}, "run_times": {"this_property": ["r²SCAN+U finite-difference Γ-point phonons with their ground state (16 atoms, 98 k-points, spin-polarised): 3.9 min on 16 vCPUs (Intel Xeon).", "PBEsol single point (16 atoms, 50 k-points, spin-polarised): 3 s on 4 vCPUs (AMD EPYC).", "Together these used 62 vCPU-minutes."]}}